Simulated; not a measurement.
{"formula": "MnCr2F8", "space_group": "I-42m", "property": "electric field gradients and quadrupole couplings", "method": {"name": "r²SCAN+U (U = 1.7 eV on Mn and 1 eV on Cr)", "program": "dft", "known_error": "In our tests on 74 crystals, none a known magnet or with a U, 83 quadrupole couplings lay typically 10% from the measured ones, but small ones can be far off, and in four salts with nearly degenerate d orbitals Fe's Mössbauer splittings were mostly 1.6 to 3 times too large."}, "notes": ["The gradients are for atoms at rest. Vzz is the tensor's principal value of largest size. A coupling is the size of eQVzz/h, for the isotope's tabulated quadrupole moment Q (Stone, IAEA, INDC(NDS)-0833, 2021). A site's number counts its element's sites in the structure's order.", "The gradients are those of the magnetic state, whose order, uneven filling of the orbitals or slight distortion can give a site a gradient or an asymmetry that the structure's symmetry forbids. Where it makes a site's atoms differ, the largest is given. An NQR line leaves out the hyperfine field of that order, which would split it.", "The remaining notes are on the crystal's structure and ground state.", "In our tests on five chlorides and bromides, the gap in r²SCAN with a U was up to 1.5 eV too narrow. We have tested no fluoride, whose gap may be several eV too narrow.", "r²SCAN+U can choose the wrong magnetic order, or give one to a crystal that really has none."], "caution": "The crystal's structure or ground state is in some doubt; see the notes after the results.", "values": {"sites": {"Mn": {"Vzz_1e21_V_per_m2": 2.88, "asymmetry": 0.0, "Vzz_axis": "along c", "isotope": "55Mn", "quadrupole_coupling_size_MHz": 23.0, "highest_NQR_line_MHz": 6.9}, "Cr": {"Vzz_1e21_V_per_m2": 1.45, "asymmetry": 0.53, "isotope": "53Cr", "quadrupole_coupling_size_MHz": 5.25, "highest_NQR_line_MHz": 2.75}, "F1": {"Vzz_1e21_V_per_m2": 10.6, "asymmetry": 0.68}, "F2": {"Vzz_1e21_V_per_m2": 13.8, "asymmetry": 0.04}}}, "structure": {"cell": {"a": 4.639, "c": 11.409}, "sites": [["Mn", "2a", 0, 0, 0], ["Cr", "4e", 0, 0, 0.3147], ["F", "8i", 0.2049, 0.2049, 0.1889], ["F", "8i", 0.2131, 0.2131, 0.4237]], "relaxed_in": "r²SCAN+U (U = 1.7 eV on Mn and 1 eV on Cr)", "starting_structure": "a calculated one from the Open Quantum Materials Database"}, "ground_state": {"method": "r²SCAN+U", "program": "dft", "energy_above_hull_meV_per_atom": 42, "magnetic_order": "ferromagnetic", "kind_of_order_is_decided_in_this_method": false}, "notes_on_the_results": {"notes": ["By Löwdin's projections, Mn's d orbitals hold 5.14 electrons, and dxy + dx²−y² − (dxz + dyz)/2 − dz² is +0.01, with z along the axis of Vzz. These counts move charge from anions to cations, so they compare only between sites with like neighbours, and to about 0.03 electron. A positive imbalance makes Vzz more positive, but uneven p orbitals, which aren't counted, often outweigh it.", "The remaining notes are on the crystal's structure and ground state.", "The magnetic order is undecided, since the lowest states are too close to rank with confidence.", "The gap depends on the order: in r²SCAN+U and on the same k-points, another state, with opposed spins and no net moment, has a gap that is 0.22 eV wider."]}, "run_times": {"this_property": ["r²SCAN+U single point with electric field gradients (11 atoms, 8×8×8 k-mesh, spin-polarised): 82 s on 4 vCPUs (AMD EPYC).", "r²SCAN+U single point (11 atoms, 8×8×8 k-mesh, spin-polarised): 91 s on 4 vCPUs (AMD EPYC).", "Together these used 12 vCPU-minutes."]}}